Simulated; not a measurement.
{"formula": "Ti2AlC", "space_group": "R3m", "property": "shifts of the vibrations at Γ with pressure", "method": {"name": "harmonic modes at Γ, from force constants by perturbation theory in r²SCAN, in cells with 2% less and more volume, with the shape and atoms relaxed", "program": "The DFT code, with our own scripts for the modes and their slopes", "known_error": "In our only test on a metal, Sb, the slope was nearly twice the measured one, while in 14 insulators without moments, half of 62 measured slopes, all under 10 cm⁻¹ per GPa, were met within 0.4."}, "notes": ["A Grüneisen parameter is −d ln ν/d ln V, and a slope is that times the frequency over the bulk modulus, both at zero pressure and 0 K.", "In our tests, two codes' Grüneisen parameters differed by up to 0.15 for lines above 170 cm⁻¹, and mostly by up to 0.4 for those from 90 to 150, and none under 90 was compared. For a line near 90 cm⁻¹ that pressure softens fast, they were −5.9 and −4.4.", "In our tests on 20 non-magnetic metals in r²SCAN, 1.5 times the k-points along each axis changed the highest line's Grüneisen parameter by 3% or less in 18, and by 10 and 14% in the other two.", "The k-points can move a metal's low modes far: in our tests a denser mesh raised one by half in one metal, and made a large imaginary one real in another."], "caution": "Some of these results are doubtful; see the notes after them.", "values": {"highest_mode_slope_cm-1_per_GPa": 4.2, "highest_mode_gruneisen_parameter": 0.93, "least_gruneisen_parameter_of_modes_from_50_cm-1": 0.85, "modes": [{"frequency_cm-1": 170, "symmetry": "E", "allowed_in": "Raman and infrared", "gruneisen_parameter": 1.87, "slope_cm-1_per_GPa": 2.2, "kinetic_energy_and_motion": "Al 80%, Ti 18%"}, {"frequency_cm-1": 270, "symmetry": "E", "allowed_in": "Raman and infrared", "gruneisen_parameter": 1.0, "slope_cm-1_per_GPa": 1.9, "kinetic_energy_and_motion": "Ti 100%"}, {"frequency_cm-1": 319, "symmetry": "A1", "allowed_in": "Raman and infrared", "gruneisen_parameter": 2.11, "slope_cm-1_per_GPa": 4.7, "kinetic_energy_and_motion": "Al 80%, Ti 19%"}, {"frequency_cm-1": 369, "symmetry": "A1", "allowed_in": "Raman and infrared", "gruneisen_parameter": 0.85, "slope_cm-1_per_GPa": 2.2, "kinetic_energy_and_motion": "Ti 100%"}, {"frequency_cm-1": 597, "symmetry": "A1", "allowed_in": "Raman and infrared", "gruneisen_parameter": 0.9, "slope_cm-1_per_GPa": 3.7, "kinetic_energy_and_motion": "C 90%; stretches Ti–C"}, {"frequency_cm-1": 653, "symmetry": "E", "allowed_in": "Raman and infrared", "gruneisen_parameter": 0.93, "slope_cm-1_per_GPa": 4.2, "kinetic_energy_and_motion": "C 89%; stretches Ti–C"}], "bulk_modulus_GPa": 145, "percent_change_of_axes_for_1_percent_of_volume": {"a": 0.32, "c": 0.37}}, "measured": ["Measured on Ti2AlC (P63/mmc): bulk modulus 139.6 GPa (polycrystal, 298 K, resonant ultrasound spectroscopy).", "Measured on Ti2AlC (MAX phase, P63/mmc): bulk modulus 144 GPa."], "structure": {"cell": {"a": 3.049, "c": 20.66}, "sites": [["Ti", "3a", 0, 0, 0], ["Ti", "3a", 0, 0, 0.2224], ["Al", "3a", 0, 0, 0.4446], ["C", "3a", 0, 0, 0.6119]], "relaxed_in": "r²SCAN", "starting_structure": "a calculated one from the Alexandria database"}, "ground_state": {"method": "r²SCAN", "program": "dft", "energy_above_hull_meV_per_atom": 27, "magnetic_order": "none"}, "notes_on_the_results": {"notes": ["If it's really a metal, free electrons largely hide the infrared lines.", "A separate calculation of its harmonic spectrum, by frozen waves, found no imaginary mode at its own wavevectors.", "The remaining notes are on the crystal's structure and ground state.", "The crystal lies 27 meV per atom above another structure of this formula, one from the Materials Project in space group P6_3/mmc."]}, "run_times": {"this_property": ["r²SCAN relaxation in a fixed cell, 5 runs (4 atoms, 4,624 k-points): from 9 s (1 step) to 18 s (4 steps) on 16 vCPUs (AMD EPYC), summing to 64 s.", "r²SCAN DFPT Γ-point phonons with their ground state, 3 runs (4 atoms, 4,624 k-points): 14 to 17 min each on 16 vCPUs (AMD EPYC), summing to 47 min.", "Together these used 13 vCPU-hours."]}}